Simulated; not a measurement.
{"fragment": "CH3", "formula": "CH3", "covered_by": "Si*, 18 in the cell, or 14.5 a nm²", "face": "tetragonal WSi₂(112)", "about": "Part of a network of reactions for the thermal atomic layer deposition of WSi2 on itself. The slab was cut from the crystal at rev-vdW-DF2's lattice (a = 3.226, c = 7.858 Å), and is 8.4 Å thick, with its lowest 57% of atoms held and Si outermost. In rev-vdW-DF2 it had the lowest surface energy of 19 endings of 9 low-index faces that aren't polar, each in its smallest cell, at chemical potentials midway between those of the film's equilibria with its two neighbouring solids. In rev-vdW-DF2's tests of this slab with Cl, CO and an adatom, a finer k-mesh than the energies' moved an energy of adsorption by up to 0.005 eV (0.3%), a wider cell (where the site was the same) by 0.04 eV (2.4%), and more held layers by 0.09 eV (5.5%), where the percentages are of those energies' mean size. Its outer atoms shift off their symmetric places, in patterns that lie within 0.02 eV a cell of one another. The film is taken to be this form of the crystal, though it may grow in another, or be amorphous.", "method": "Plane-wave PAW DFT in our DFT code. rev-vdW-DF2 made the structures and vibrations, from starts that learned potentials proposed, and r²SCAN+rVV10, optB88-vdW and RPBE are single points on those structures. optB88-vdW is close kin to rev-vdW-DF2, so their agreement shows little. RPBE has no dispersion, so it binds large fragments too weakly, to the slab and to each other. A star marks what is adsorbed. Energies are electronic, with no zero-point energy unless they say so. PET-MAD ran with D3 dispersion. The slab is W24Si60, with its lowest 48 atoms held, in a cell of 1.24 nm² by 27.5 Å, with a dipole correction. Its k-mesh is 2×2 shifted for structures and 3×3 for energies, which are extrapolated from a Gaussian smearing of 0.2 eV. Each energy had a search for lower electronic states. rev-vdW-DF2's also tested for a magnet, and the other methods have spin only where it found one. In a bond or a structure the slab's atoms are marked (s) and the layer's (l), and z is from the slab's highest atom under the layer alone. Atoms count as bonded within 1.22 times the sum of their covalent radii plus 0.1 Å, and hollows of different stacking aren't told apart. Wavenumbers are with the slab held still, so by the reduced mass the stretch of a bond to one of its atoms is too low, by up to about half where that atom is much the lighter. The layer is held still too, so the stretch of a heavy atom's bond to one of its light atoms can be several times too low. The layer serves as the surface. Its atoms stay near their places in the lowest arrangement found in which all touch the slab, and none of the slab's moves by over about 1.8 Å. Each energy is taken against that layer alone. Whatever the equation names is added to the whole layer. Whether such a layer would form, or last at a process's temperature, isn't tested here.", "the_layer_alone_in_rev-vdW-DF2": {"copies_by_their_bonds": {"Si to 1 Si": 7, "Si to 2 Si and 1 W": 6, "Si to 2 Si": 2, "Si to 1 Si and 1 W": 1, "Si to 3 Si and 1 W": 1, "Si to 3 Si": 1}, "contacts_of_bonding_length_between_copies": {"Si–Si": 27}, "it_rebuilds_the_face": "It moves atoms of the slab by up to about 1.4 Å."}, "known_errors": ["Against 9 binding energies of H, O and small molecules on Ru, Rh and Ir, derived from measurements, the mean absolute error was 0.33 eV (29% of the mean size) in rev-vdW-DF2, 0.49 (43%) in r²SCAN+rVV10, 0.33 (29%) in optB88-vdW and 0.29 (25%) in RPBE. In rev-vdW-DF2, all of them were too strong. RPBE's error is mostly that of NH₃ and two alkanes, which it binds too weakly or not at all. In rev-vdW-DF2, 7 differences between them of over 0.2 eV (0.61 on average) were 25% off, and 100% had the right sign. So rev-vdW-DF2 missed our pass mark (0.2 eV and 25%, with differences under 50% off and 85% right in sign). Trends between faces are barely tested. No measured case had a halogen, a precursor or a large ligand, or was on Mo or a compound.", "That check is of clean faces. Among spectators only two values were checked, water's binding among O on Ru and CO's barrier to burning among O on Rh (with 0.44 of a layer, against the measured 0.5), and the mean absolute error was 0.18 eV (20% of the mean size) in rev-vdW-DF2, 0.33 (37%) in r²SCAN+rVV10, 0.18 (21%) in optB88-vdW and 0.27 (30%) in RPBE. These are too few for a pass.", "A lower arrangement may exist. A fragment that is no step's reactant has seldom had such a start.", "Of 161 random states and tops on covered faces, a search twice as long from another seed found one lower by over 0.1 eV for 29 (18%), by 1.12 eV at most, and only a higher one for 25. It found one for 1 of the 2 that had none.", "In 14 random cases with no spin in the narrower cells, VASP's r²SCAN+rVV10 gave the saddles' heights over their two ends within 0.008 eV of this program's on average (1.0% of their mean size), and 0.04 eV at worst."], "search": "The learned potential PET-MAD relaxed 32 starts, and then 16 changes to the lowest. Another learned potential relaxed the lowest again, with more starts. DFT relaxed 4 of the proposed structures.", "reaction": "CH3(g) → CH3*", "its_energy_eV": {"covered": {"rev-vdW-DF2": -3.13, "r²SCAN+rVV10": -3.08, "optB88-vdW": -3.38, "RPBE": -2.69, "range": "0.69 eV, 22% of their mean size (0.30 eV without RPBE)", "signs": "agree"}, "clean": {"rev-vdW-DF2": -2.9, "r²SCAN+rVV10": -2.87, "optB88-vdW": -2.87, "RPBE": -2.54}}, "rise_from_the_clean_face_eV": {"rev-vdW-DF2": -0.23, "r²SCAN+rVV10": -0.21, "optB88-vdW": -0.51, "RPBE": -0.15, "range": "0.36 eV, 131% of their mean size (0.30 eV without RPBE)", "signs": "agree"}, "in_rev-vdW-DF2": {"bonded": "C to 1 Si", "bonded_on_the_clean_face": "C to 1 Si", "bonds_to_the_slab_Å": {"C1–Si(l)": [1.89]}, "own_bonds_Å": {"C1–H2": 1.1, "C1–H3": 1.1, "C1–H4": 1.1}, "bader_charge_e": -0.63, "bader_charges_e": {"C1": -0.7, "H2": 0.02, "H3": 0.03, "H4": 0.03}, "work_function_eV": {"the_layer_alone": 4.77, "with_it": 4.61}, "structure_Å": "C1 0.00 0.00 4.40; H2 -0.67 0.87 4.49; H3 -0.57 -0.91 4.62; H4 0.81 0.10 5.14; Si(l) 0.73 -0.05 2.66"}, "doubts": ["Some of these results are doubtful; see the notes after them."], "notes_on_the_results": {"doubts": ["CH3* moves distant atoms of the slab or the layer by up to 0.59 Å, so its energy may include a change of the face itself.", "In rev-vdW-DF2 1 of 4 starts of CH3* didn't stay as they were. The lowest of those moved an atom of the surface by 1.8 Å, 0.45 eV above the given state."]}, "run_times": ["a search for a fragment's layers with the learned potential PET-MAD (113 atoms): 3,032 s on 16 vCPUs (AMD EPYC).", "anneals by molecular dynamics, and relaxations with a learned potential, and not DFT (102 atoms): 103 s on one shared H100.", "relaxations with a learned potential, and not DFT, 2 runs (102 to 106 atoms): 2 to 10 s each on one shared H100.", "rev-vdW-DF2 relaxation of a slab in our DFT code, 9 runs (102 to 106 atoms): 54 to 234 s each on 16 vCPUs (AMD EPYC, Intel Xeon).", "rev-vdW-DF2 single point on a slab in our DFT code, with a search for lower electronic states, 4 runs (102 to 106 atoms): 28 to 300 s each on 16 vCPUs (AMD EPYC).", "a search for a fragment's poses with the learned potential PET-MAD (106 atoms): 193 s on 16 vCPUs (AMD EPYC).", "r²SCAN+rVV10 single point on a slab in our DFT code, with a search for lower electronic states, 2 runs (102 to 106 atoms): 128 to 154 s each on 16 vCPUs (AMD EPYC).", "optB88-vdW single point on a slab in our DFT code, with a search for lower electronic states, 2 runs (102 to 106 atoms): 45 to 74 s each on 16 vCPUs (AMD EPYC, Intel Xeon).", "RPBE single point on a slab in our DFT code, with a search for lower electronic states, 2 runs (102 to 106 atoms): 38 to 51 s each on 16 vCPUs (AMD EPYC).", "rev-vdW-DF2 force constants of an adsorbate by finite differences in our DFT code (106 atoms): 848 s on 16 vCPUs (Intel Xeon)."]}